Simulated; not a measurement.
{"formula": "SrFeHf2N4", "space_group": "Cmcm", "property": "Bader charges", "method": {"name": "r²SCAN, with Bader's analysis of the density", "program": "our DFT code", "known_error": "In our tests on over 100 crystals, our DFT code's and VASP's mean charges of an element differed by 0.01 e in the median, and by about 0.3 e at most, in perchlorates, where our DFT code's match a calculation with all the electrons."}, "notes": ["Sites are numbered by element in the order of the structure's list, and are given only where an element's atoms differ by 0.05 e or more.", "A Bader charge is not an oxidation state: in a salt it's usually smaller, and in an alloy it also counts how the atoms share the space.", "Our own script averages the atoms' charges, and gives any maximum of the density on a bond between two like atoms of a non-metal or metalloid to those atoms.", "Electrons between the atoms, as in an electride, count as an atom's unless the density has a maximum there.", "The values leave out spin–orbit coupling.", "The remaining notes are on the crystal's structure and ground state.", "r²SCAN can give a metal moments that are too large, or that the real one lacks, and can choose the wrong order."], "caution": "The crystal's structure or ground state is in some doubt; see the notes after the results.", "values": {"mean_charges_e": {"Sr": 1.46, "Fe": 1.06, "Hf": 2.3, "N": -1.78}, "charges_of_unlike_sites_e": {"N1": -1.88, "N2": -1.69, "N3": -1.77}, "mean_basin_volumes_Å3": {"Sr": 15.8, "Fe": 9.2, "Hf": 11.0, "N": 13.8}}, "structure": {"cell": {"a": 3.272, "b": 11.15, "c": 11.225}, "sites": [["Sr", "4c", 0, 0.1, 0.25], ["Fe", "4c", 0, 0.831, 0.25], ["Hf", "8f", 0, 0.367, 0.0491], ["N", "4a", 0, 0, 0], ["N", "4c", 0, 0.4236, 0.25], ["N", "8f", 0, 0.2611, 0.6067]], "relaxed_in": "r²SCAN", "starting_structure": "a calculated one from the Alexandria database"}, "ground_state": {"method": "r²SCAN", "program": "our DFT code", "energy_above_hull_meV_per_atom": 19, "magnetic_order": "antiferromagnetic"}, "notes_on_the_results": {"notes": ["The remaining notes are on the crystal's structure and ground state.", "In its magnetic order, a distortion strains the crystal by up to 0.4% and shifts atoms by up to 0.05 Å, which is averaged out in the structure that is given.", "Without a U, r²SCAN may turn an insulating nitride with moments into a metal: in our tests HSE06 opened a gap of over 0.3 eV in 12 of 40 such metals."]}, "run_times": {"this_property": ["Our DFT code, r²SCAN single point with Bader charges (32 atoms, 320 k-points, spin-polarised): 5.0 min on 16 vCPUs (Intel Xeon)."]}}